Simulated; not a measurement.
{"formula": "Cu2ZnSiSe2S2", "space_group": "C2", "property": "Seebeck coefficient against doping and temperature", "of": {"carriers": "electrons"}, "method": {"name": "Boltzmann equation at a constant relaxation time, on r²SCAN's bands with spin–orbit coupling", "program": "The DFT code and BoltzTraP2 26.3.1", "known_error": "In our only tests with gaps over 1 eV in r²SCAN, on three oxides and TiCoSb, whose gaps reach 2.2 eV, it fell short of all 14 measured coefficients, typically by a third."}, "notes": ["BoltzTraP2 interpolated the bands from 361 k-points that symmetry leaves distinct, and misses further points near the edges by about 2 meV.", "Each mass is that of one parabolic band with as many electrons and the same conductivity or Seebeck coefficient.", "The values without an axis are for grains of all orientations side by side. In so low a symmetry the axes are the conductivity's principal ones, which are found anew at each doping and temperature.", "While one sign of carrier conducts, the coefficient depends on how the relaxation time changes with energy, and not on its length. The second set of values has scattering in proportion to the density of states, which in doped crystals missed measurements by more, nearly always falling short, and sometimes had the wrong sign.", "Doping only moves the Fermi level in the static crystal's bands, which is crude at 10²¹ per cm³. Phonon drag and polarons are left out, and whether the crystal can be so doped or so heated isn't calculated.", "The remaining notes are on the crystal's structure and ground state.", "r²SCAN puts Cu's and Ag's filled d levels too high, so such a compound's gap is typically 0.6 to 1.1 eV too narrow, and can close."], "caution": "Some of these results are doubtful; see the notes after them.", "values": {"net_doping_per_cm3": [1e+18, 1e+19, 1e+20, 1e+21], "seebeck_coefficient_microvolt_per_K": {"300 K": [-282, -114, -43, null], "600 K": [-378, -194, -94, null], "900 K": [-456, -268, -146, null]}, "seebeck_coefficient_with_scattering_by_density_of_states_microvolt_per_K": {"300 K": [-230, -73, 19, null], "600 K": [-316, -133, 3, null], "900 K": [-370, -179, -24, null]}, "seebeck_coefficient_by_axis_microvolt_per_K": {"best conducting": {"300 K": [-282, -114, -44, null], "600 K": [-378, -194, -96, null], "900 K": [-458, -270, -151, null]}, "second": {"300 K": [-282, -114, -44, null], "600 K": [-378, -194, -96, null], "900 K": [-458, -271, -152, null]}, "third": {"300 K": [-282, -114, -41, null], "600 K": [-378, -193, -88, null], "900 K": [-451, -263, -135, null]}}, "conductivity_over_relaxation_time_1e18_per_ohm_m_s": {"300 K": [0.14, 1.3, 9.4, null], "600 K": [0.13, 1.2, 9.0, null], "900 K": [0.11, 1.1, 8.4, null]}, "conductivity_over_relaxation_time_by_axis_1e18_per_ohm_m_s": {"best conducting": {"300 K": [0.15, 1.4, 10, null], "600 K": [0.14, 1.3, 9.8, null], "900 K": [0.12, 1.1, 9.2, null]}, "second": {"300 K": [0.15, 1.4, 9.9, null], "600 K": [0.13, 1.3, 9.6, null], "900 K": [0.12, 1.1, 9.0, null]}, "third": {"300 K": [0.12, 1.1, 8.2, null], "600 K": [0.11, 1.1, 7.8, null], "900 K": [0.096, 0.92, 7.0, null]}}, "undoped_seebeck_coefficient_microvolt_per_K": {"900 K": -484}, "undoped_seebeck_coefficient_with_scattering_by_density_of_states_microvolt_per_K": {"900 K": -664}, "undoped_seebeck_coefficient_by_axis_microvolt_per_K": {"best conducting": {"900 K": -485}, "second": {"900 K": -482}, "third": {"900 K": -485}}, "undoped_conductivity_over_relaxation_time_1e18_per_ohm_m_s": {"900 K": 0.0039}, "undoped_conductivity_over_relaxation_time_by_axis_1e18_per_ohm_m_s": {"best conducting": {"900 K": 0.0042}, "second": {"900 K": 0.0041}, "third": {"900 K": 0.0033}}, "undoped_carriers_of_each_sign_per_cm3": {"900 K": 3e+16}, "fermi_level_above_the_conduction_band_bottom_eV": {"300 K": [-0.01, 0.08, 0.32, null], "600 K": [-0.09, 0.05, 0.29, null], "900 K": [-0.2, -0.01, 0.25, null]}, "conductivity_mass_in_electron_masses": {"300 K": [0.2, 0.22, 0.3, null], "600 K": [0.22, 0.23, 0.31, null], "900 K": [0.26, 0.26, 0.34, null]}, "seebeck_mass_in_electron_masses": {"300 K": [0.19, 0.2, 0.31, null], "600 K": [0.2, 0.21, 0.36, null], "900 K": [0.25, 0.26, 0.42, null]}, "highest_power_factor_over_relaxation_time_1e10_W_per_m_K2_s": {"300 K": 4.5, "600 K": 17, "900 K": 37}, "doping_at_that_power_factor_per_cm3": {"300 K": 4e+20, "600 K": 5e+20, "900 K": 6e+20}, "seebeck_coefficient_at_that_power_factor_microvolt_per_K": {"300 K": -40, "600 K": -75, "900 K": -106}, "with_a_coefficient_of_at_least_100_microvolt_per_K": {"highest_power_factor_over_relaxation_time_1e10_W_per_m_K2_s": {"300 K": 1.7, "600 K": 6.1}, "doping_at_that_power_factor_per_cm3": {"300 K": 7e+18, "600 K": 6e+19}, "seebeck_coefficient_at_that_power_factor_microvolt_per_K": {"300 K": -135, "600 K": -100}}, "gap_of_these_bands_eV": 1.23}, "structure": {"cell": {"a": 12.006, "b": 5.363, "c": 5.373, "beta": 116.04}, "sites": [["Cu", "4c", 0.2502, 0, 0.2811], ["Zn", "2a", 0, 0.4911, 0], ["Si", "2b", 0, 0.0148, 0.5], ["Se", "4c", 0.1277, 0.7682, 0.8631], ["S", "4c", 0.1204, 0.2381, 0.3859]], "relaxed_in": "r²SCAN", "starting_structure": "a calculated one from the Open Quantum Materials Database"}, "ground_state": {"method": "r²SCAN", "program": "dft", "energy_above_hull_meV_per_atom": 10, "magnetic_order": "none"}, "notes_on_the_results": {"notes": ["The bands have a gap of 1.23 eV, against a gap of 1.24 eV without spin–orbit coupling.", "Within 0.3 eV of their bottom, the conduction bands have minima at Γ (one valley).", "The undoped values hang on the gap, and the coefficient above all on the assumption that electrons and holes have the same relaxation time. At 900 K they hold only for a perfect crystal, since a real one's defects can outnumber so few carriers. At 300 and 600 K the gap is too wide for the sums to give them.", "A null Seebeck coefficient at one doping is where the Fermi level would lie over 0.5 eV beyond the gap, which wasn't calculated.", "The highest power factor is sought among the dopings of 10¹⁷ to 10²¹ per cm³ that give the coefficient the carriers' own sign, and leave the Fermi level within 0.5 eV of the gap. At 300, 600 and 900 K it is still rising at one of those limits. At 300 and 600 K its coefficient is under 100 μV/K in size, so the carriers' own conduction of heat would leave a poor thermoelectric."]}, "run_times": {"this_property": ["r²SCAN+SOC single point with band energies, 3 runs (8 atoms, 60 k-points): from 42 s (bands at 5 k-points) to 2.5 min (bands at 223 k-points) on 4 vCPUs (Intel Xeon), summing to 4.5 min.", "r²SCAN+SOC single point with band energies (8 atoms, 60 k-points, bands at 89 k-points): 26 s on 16 vCPUs (AMD EPYC).", "BoltzTraP2, band interpolation and Boltzmann transport (8 atoms, 14 bands, 361 irreducible k-points): 45 s on 4 vCPUs (AMD EPYC).", "BoltzTraP2, band interpolation and search for valleys (8 atoms, 14 bands, 361 irreducible k-points): 23 s on 4 vCPUs (Intel Xeon).", "Together these used 30 vCPU-minutes."]}}